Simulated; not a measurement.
{"subject": "A step of wet etching: the Si–N bond of Si(OSiH₃)(NH₂)₂–NHSiH₃, attacked in water by water, helped by NH₃, with 3 further water molecules", "context": "The cluster is a free molecule that stands for one site of silicon oxynitride, with no lattice to hold it. The etchant is met in ammonia and the SC-1 clean. Clusters and etchants are crossed systematically, so this needn't be a workable etch, and one step's rate isn't a film's etch rate.", "cluster_smiles": "N[Si:1](N)(O[SiH3])[NH:2][SiH3]", "etchant_smiles": "[OH2:3].N", "numbered_atoms": "1 is the centre, 2 leaves it, and 3 or an atom like it attacks. Protons on N, O, S and halogens are free to move, so the names are of the starting forms.", "total_charge": 0, "method": {"search": "A learned potential (OrbMol-v2), with a correction for the solvent that we fitted to DFT, searched at random for the complexes, intermediates and saddles, with protons passing directly or by way of the other molecules. It kept only paths on which the named etchant breaks the named bond, though a water may bind the centre too, and which leave the cluster's other bonds whole. So an attack by another of the molecules, on another bond or on a capping group may be faster. Most of that search ran on a quicker network that we taught to copy the potential, which then refined the lowest. All structures are closed shells, so no path by way of radicals, or of the solid's own electrons and holes, was searched.", "structures_and_vibrations": "B3LYP-D4 in PySCF, in a C-PCM continuum of water with SMD's radii (but at least 2 Å for metals), then converged the lowest candidates, followed each saddle downhill to both its ends by relaxations in short steps, and gave the vibrations, by differences of its forces. Its basis is def2-SVP on H to F, and def2-TZVP on heavier atoms without the main groups' f functions, with diffuse functions on N, chalcogens and halogens. Every structure, vibration and energy here is from DFT or beyond. ", "energies": "Final energies are single points by PySCF, in the def2-TZVPD basis with density fitting, in SMD's continuum of water at 25 °C, with SMD18's radii for Br and I and at least 2 Å for each metal. Elements past Kr have def2's scalar-relativistic core potentials, and there is no other relativity, no spin–orbit coupling and no counterpoise correction. The second continuum is C-PCM, with 1.2 times the van der Waals radii (1.32 Å for H, and at least 2.4 Å for metals) and no surface tensions. The values in a vacuum are on the same structures. There most ions with two or more negative charges don't bind their last electrons, which only the basis holds in. CCSD(T) is a composite estimate of its basis limit in a vacuum, with ωB97M-V's solvation energy added: Hartree–Fock in quadruple zeta, MP2's correlation extrapolated from triple and quadruple zeta (both by PySCF), and Psi4's DLPNO-CCSD(T) less its local MP2 in triple zeta, with its normal cut-offs, but for a tight one on pairs and looser ones on triples. The bases are jun-cc-pV(n+d)Z for H, B to F and Al to Cl, cc-pwCVnZ for the d block, and aug-cc-pwCVnZ less its highest diffuse shell for the heavier p block, with core potentials from Cu on. The d block's outer cores and the heavier p block's d shells are correlated, and other cores are frozen. On 14 small reactions of ours, the local approximation was 0.014 eV (0.6% of their mean size) from canonical CCSD(T) on average, and at most 0.04 eV (3%), and bound every complex a little too weakly.", "charges_and_bond_orders": "Charges, Wiberg's bond orders (both in intrinsic atomic orbitals) and frontier levels are ωB97M-V's in SMD. Atoms are numbered by their lines in that point's own structure, and angles are in degrees.", "free_energies": "A free energy adds to each method's energy the zero-point and thermal terms of a rigid rotor and harmonic oscillator, with Grimme's free-rotor entropy for soft modes, at 1 mol/L. Each state is the lowest arrangement that was found for it, with no symmetry number or entropy of conformers, so values are for one bond. Changes of conformer and of hydrogen bonds, the moves of protons away from an intermediate's centre or within the reactants' and products' complexes, and a metal's uptake of water are all taken to be fast.", "barriers_and_rates": "The barrier is the largest rise in free energy along the path, from the separate reactants, their complex, or any intermediate that is reached before that rise's top. B3LYP-D4, with estimated thermal terms, judges which minima off the path are so reached. But where such a minimum seemed deep enough to raise the barrier, and its way in lay within about 30 kJ/mol of that top, ωB97M-V at 25 °C settles it for all methods. Every method's barrier is along the path that is lowest by ωB97M-V, which needn't be its own lowest. Rates are Eyring's, with no tunnelling or recrossing. The continuum is that of pure water at 25 °C at every temperature, which is a rough stand-in for a hot or concentrated bath, and its own entropy is counted in the energy. Bringing molecules together costs a gas's entropy here, so a barrier from the separate reactants probably grows too fast with temperature, by roughly 15 kJ/mol in 100 K, and these rates give no reliable activation energy."}, "known_errors": "These calculations missed their check against measurements, in every method. On 31 measured rates of molecules in water, ωB97M-V's barriers are 13 kJ/mol (17%) off on average, which is over a hundredfold in rate. It orders 49 of 53 clearly different pairs of molecules' rates rightly, but its differences are about as far off as the measured ones are large. Against 19 etch rates of Si, Ge and their compounds, each taken as one site's barrier, it's 27 kJ/mol (30%) off, and orders only 16 of 21 clear pairs rightly, so it doesn't predict selectivities. Its 22 activation energies are 30 kJ/mol (51%) too low on average. No molecule tested an oxidation, fluoride's attack on Si, or any bond of Si or Ge but Si–O, and nothing tested HfO₂, ZrO₂, a low-k film or any III–V compound but AlN. For Si–N bonds, ωB97M-V's barriers are 38 kJ/mol (40%) too low on average against six etch rates of silicon nitride, and they wrongly make it faster than silica in dilute HF. Water's own path also runs in such a bath, so a barrier above water's doesn't mean that this etchant slows the step. In our own tests, three new searches in place of the one, with an earlier and less thorough way of following them up, moved 102 barriers by 4 kJ/mol (6%) on average, 13 of them by over 10, and by at most 26. Converging and vibrating the structures again in a triple-zeta basis on every atom moved 21 smaller cases' barriers by 1.2 kJ/mol (1.4%) on average, and by at most 4. The forces leave out the grid's response. Adding it, on a finer grid, moved 34 structures' free energies by 0.3 kJ/mol on average (0.4% of a typical barrier), and by at most 3.", "separate_reactants": {"about": "The zero of every level is the cluster alone at 1 mol/L, and the etchant together with its waters at 1 mol/L, each in the continuum.", "cluster": {"centre": "Si2", "centre's_charge": 1.8, "centre's_neighbours": [{"atoms": "Si2–N4", "group": "NH(Si), which leaves", "length_ang": 1.722, "bond_order": 0.75, "charge": -1.2, "hydrogen_bonds_accepted": 0}, {"atoms": "Si2–N1", "group": "NH₂", "length_ang": 1.71, "bond_order": 0.82, "charge": -1.06, "hydrogen_bonds_accepted": 0, "angle_from_the_leaving_atom": 120}, {"atoms": "Si2–N3", "group": "NH₂", "length_ang": 1.702, "bond_order": 0.84, "charge": -1.05, "hydrogen_bonds_accepted": 0, "angle_from_the_leaving_atom": 108}, {"atoms": "Si2–O6", "group": "O(Si)", "length_ang": 1.654, "bond_order": 0.67, "charge": -1.02, "hydrogen_bonds_accepted": 0, "angle_from_the_leaving_atom": 101}], "highest_filled_eV": -9.398, "lowest_empty_eV": 0.854}, "etchant_with_its_waters": {"molecules": "NH₃ + 4 H₂O", "highest_filled_eV": -10.638, "imaginary_modes_counted_as_real_per_cm": ["34i"]}}, "mechanism": "associative: the centre takes a new group, and the bond breaks afterwards", "lowest_path_found": [{"point": "the reactants' complex", "molecules": "Si₃H₁₁N₃O + NH₃ + 4 H₂O", "free_energy_at_25_C_kJ_per_mol": {"ωB97M-V": 25.2, "PBE0-D3(BJ)": 15.9, "r²SCAN-D4": 17.3, "LC-ωPBE-D3(BJ)": 24.1, "ωB97M-V in C-PCM": 30.1}, "energy_without_thermal_terms_by_ωB97M-V_kJ_per_mol": -46.4, "centre": "Si2", "centre's_charge": 1.8, "centre's_neighbours": [{"atoms": "Si2–N6", "group": "NH(Si), which leaves", "length_ang": 1.708, "bond_order": 0.8, "charge": -1.2, "hydrogen_bonds_accepted": 0}, {"atoms": "Si2–N1", "group": "NH₂", "length_ang": 1.725, "bond_order": 0.78, "charge": -1.01, "hydrogen_bonds_accepted": 1, "angle_from_the_leaving_atom": 112}, {"atoms": "Si2–N3", "group": "NH₂", "length_ang": 1.725, "bond_order": 0.78, "charge": -1.02, "hydrogen_bonds_accepted": 1, "angle_from_the_leaving_atom": 112}, {"atoms": "Si2–O4", "group": "O(Si)", "length_ang": 1.65, "bond_order": 0.69, "charge": -1.01, "hydrogen_bonds_accepted": 0, "angle_from_the_leaving_atom": 103}]}, {"point": "saddle 1", "what": "Between the two ends of its descents, Si2–O12 forms.", "unstable_mode_per_cm": "94i", "that_mode_mostly_changes": ["Si2–O12"], "free_energy_at_25_C_kJ_per_mol": {"ωB97M-V": 50.3, "PBE0-D3(BJ)": 48.4, "r²SCAN-D4": 46.0, "LC-ωPBE-D3(BJ)": 49.6, "ωB97M-V in C-PCM": 56.5}, "energy_without_thermal_terms_by_ωB97M-V_kJ_per_mol": -21.7, "centre": "Si2", "centre's_charge": 1.76, "centre's_neighbours": [{"atoms": "Si2–N6", "group": "NH(Si), which leaves", "length_ang": 1.723, "bond_order": 0.76, "charge": -1.18, "hydrogen_bonds_accepted": 0}, {"atoms": "Si2–N1", "group": "NH₂", "length_ang": 1.743, "bond_order": 0.75, "charge": -1.0, "hydrogen_bonds_accepted": 1, "angle_from_the_leaving_atom": 117}, {"atoms": "Si2–N3", "group": "NH₂", "length_ang": 1.745, "bond_order": 0.74, "charge": -1.0, "hydrogen_bonds_accepted": 1, "angle_from_the_leaving_atom": 116}, {"atoms": "Si2–O4", "group": "O(Si)", "length_ang": 1.68, "bond_order": 0.64, "charge": -1.01, "hydrogen_bonds_accepted": 0, "angle_from_the_leaving_atom": 97}, {"atoms": "Si2–O12", "group": "OH₂", "length_ang": 2.388, "bond_order": 0.18, "charge": -0.79, "hydrogen_bonds_accepted": 0, "angle_from_the_leaving_atom": 82}]}, {"point": "intermediate 1", "what": "an adduct", "molecules": "Si₃H₁₃N₃O₂ + NH₃ + 3 H₂O", "free_energy_at_25_C_kJ_per_mol": {"ωB97M-V": 47.6, "PBE0-D3(BJ)": 42.5, "r²SCAN-D4": 38.6, "LC-ωPBE-D3(BJ)": 44.2, "ωB97M-V in C-PCM": 52.8}, "energy_without_thermal_terms_by_ωB97M-V_kJ_per_mol": -28.3, "centre": "Si2", "centre's_charge": 1.74, "centre's_neighbours": [{"atoms": "Si2–N6", "group": "NH(Si), which leaves", "length_ang": 1.739, "bond_order": 0.74, "charge": -1.18, "hydrogen_bonds_accepted": 0}, {"atoms": "Si2–N1", "group": "NH₂", "length_ang": 1.754, "bond_order": 0.74, "charge": -1.0, "hydrogen_bonds_accepted": 1, "angle_from_the_leaving_atom": 119}, {"atoms": "Si2–N3", "group": "NH₂", "length_ang": 1.759, "bond_order": 0.73, "charge": -0.99, "hydrogen_bonds_accepted": 1, "angle_from_the_leaving_atom": 118}, {"atoms": "Si2–O4", "group": "O(Si)", "length_ang": 1.73, "bond_order": 0.56, "charge": -1.02, "hydrogen_bonds_accepted": 0, "angle_from_the_leaving_atom": 91}, {"atoms": "Si2–O12", "group": "OH₂", "length_ang": 2.004, "bond_order": 0.35, "charge": -0.75, "hydrogen_bonds_accepted": 0, "angle_from_the_leaving_atom": 88}]}, {"point": "saddle 2", "what": "Between the two ends of its descents, H33 moves from O12 to N9.", "unstable_mode_per_cm": "786i", "that_mode_mostly_changes": ["N9–H33", "O12–H33"], "free_energy_at_25_C_kJ_per_mol": {"ωB97M-V": 47.6, "PBE0-D3(BJ)": 38.1, "r²SCAN-D4": 31.6, "LC-ωPBE-D3(BJ)": 40.9, "ωB97M-V in C-PCM": 52.5}, "energy_without_thermal_terms_by_ωB97M-V_kJ_per_mol": -24.1, "note": "By ωB97M-V, with the thermal terms, it lies under a neighbouring minimum, and so is no barrier from that side.", "centre": "Si2", "centre's_charge": 1.73, "centre's_neighbours": [{"atoms": "Si2–N6", "group": "NH(Si), which leaves", "length_ang": 1.747, "bond_order": 0.73, "charge": -1.18, "hydrogen_bonds_accepted": 0}, {"atoms": "Si2–N1", "group": "NH₂", "length_ang": 1.763, "bond_order": 0.72, "charge": -0.99, "hydrogen_bonds_accepted": 1, "angle_from_the_leaving_atom": 119}, {"atoms": "Si2–N3", "group": "NH₂", "length_ang": 1.766, "bond_order": 0.72, "charge": -0.99, "hydrogen_bonds_accepted": 1, "angle_from_the_leaving_atom": 118}, {"atoms": "Si2–O4", "group": "O(Si)", "length_ang": 1.76, "bond_order": 0.53, "charge": -1.02, "hydrogen_bonds_accepted": 0, "angle_from_the_leaving_atom": 89}, {"atoms": "Si2–O12", "group": "OH₂", "length_ang": 1.895, "bond_order": 0.43, "charge": -0.8, "hydrogen_bonds_accepted": 0, "angle_from_the_leaving_atom": 90}], "other_changing_bonds": [{"atoms": "N9–H33", "length_ang": 1.321, "bond_order": 0.41}, {"atoms": "O12–H33", "length_ang": 1.188, "bond_order": 0.45}]}, {"point": "intermediate 2", "what": "an adduct", "molecules": "Si₃H₁₂N₃O₂⁻ + NH₄⁺ + 3 H₂O", "free_energy_at_25_C_kJ_per_mol": {"ωB97M-V": 47.2, "PBE0-D3(BJ)": 41.2, "r²SCAN-D4": 35.4, "LC-ωPBE-D3(BJ)": 42.4, "ωB97M-V in C-PCM": 55.2}, "energy_without_thermal_terms_by_ωB97M-V_kJ_per_mol": -40.6, "centre": "Si2", "centre's_charge": 1.73, "centre's_neighbours": [{"atoms": "Si2–N6", "group": "NH(Si), which leaves", "length_ang": 1.751, "bond_order": 0.73, "charge": -1.17, "hydrogen_bonds_accepted": 0}, {"atoms": "Si2–N1", "group": "NH₂", "length_ang": 1.773, "bond_order": 0.69, "charge": -0.99, "hydrogen_bonds_accepted": 1, "angle_from_the_leaving_atom": 118}, {"atoms": "Si2–N3", "group": "NH₂", "length_ang": 1.771, "bond_order": 0.71, "charge": -0.99, "hydrogen_bonds_accepted": 1, "angle_from_the_leaving_atom": 122}, {"atoms": "Si2–O4", "group": "O(Si)", "length_ang": 1.786, "bond_order": 0.5, "charge": -1.02, "hydrogen_bonds_accepted": 0, "angle_from_the_leaving_atom": 88}, {"atoms": "Si2–O10", "group": "OH", "length_ang": 1.83, "bond_order": 0.49, "charge": -0.86, "hydrogen_bonds_accepted": 2, "angle_from_the_leaving_atom": 92}]}, {"point": "saddle 3", "what": "Between the two ends of its descents, H26 moves from N9 to N1.", "unstable_mode_per_cm": "1060i", "that_mode_mostly_changes": ["N1–H26", "N9–H26"], "free_energy_at_25_C_kJ_per_mol": {"ωB97M-V": 44.9, "PBE0-D3(BJ)": 33.8, "r²SCAN-D4": 27.4, "LC-ωPBE-D3(BJ)": 36.5, "ωB97M-V in C-PCM": 53.6}, "energy_without_thermal_terms_by_ωB97M-V_kJ_per_mol": -30.9, "note": "By ωB97M-V, with the thermal terms, it lies under a neighbouring minimum, and so is no barrier from that side.", "centre": "Si2", "centre's_charge": 1.74, "centre's_neighbours": [{"atoms": "Si2–N6", "group": "NH(Si), which leaves", "length_ang": 1.743, "bond_order": 0.75, "charge": -1.17, "hydrogen_bonds_accepted": 0}, {"atoms": "Si2–N1", "group": "NH₂", "length_ang": 1.814, "bond_order": 0.61, "charge": -0.89, "hydrogen_bonds_accepted": 1, "angle_from_the_leaving_atom": 117}, {"atoms": "Si2–N3", "group": "NH₂", "length_ang": 1.761, "bond_order": 0.74, "charge": -0.99, "hydrogen_bonds_accepted": 1, "angle_from_the_leaving_atom": 125}, {"atoms": "Si2–O4", "group": "O(Si)", "length_ang": 1.776, "bond_order": 0.51, "charge": -1.02, "hydrogen_bonds_accepted": 0, "angle_from_the_leaving_atom": 88}, {"atoms": "Si2–O10", "group": "OH", "length_ang": 1.815, "bond_order": 0.51, "charge": -0.87, "hydrogen_bonds_accepted": 2, "angle_from_the_leaving_atom": 92}], "other_changing_bonds": [{"atoms": "N1–H26", "length_ang": 1.331, "bond_order": 0.4}, {"atoms": "N9–H26", "length_ang": 1.274, "bond_order": 0.46}]}, {"point": "intermediate 3", "what": "an adduct", "molecules": "Si₃H₁₃N₃O₂ + NH₃ + 3 H₂O", "free_energy_at_25_C_kJ_per_mol": {"ωB97M-V": -4.4, "PBE0-D3(BJ)": -6.1, "r²SCAN-D4": -11.4, "LC-ωPBE-D3(BJ)": -8.3, "ωB97M-V in C-PCM": 6.2}, "energy_without_thermal_terms_by_ωB97M-V_kJ_per_mol": -82.4, "centre": "Si2", "centre's_charge": 1.75, "centre's_neighbours": [{"atoms": "Si2–N6", "group": "NH(Si), which leaves", "length_ang": 1.737, "bond_order": 0.75, "charge": -1.18, "hydrogen_bonds_accepted": 0}, {"atoms": "Si2–N1", "group": "NH₃", "length_ang": 2.06, "bond_order": 0.38, "charge": -0.76, "hydrogen_bonds_accepted": 0, "angle_from_the_leaving_atom": 88}, {"atoms": "Si2–N3", "group": "NH₂", "length_ang": 1.753, "bond_order": 0.74, "charge": -1.0, "hydrogen_bonds_accepted": 1, "angle_from_the_leaving_atom": 124}, {"atoms": "Si2–O4", "group": "O(Si)", "length_ang": 1.731, "bond_order": 0.56, "charge": -1.02, "hydrogen_bonds_accepted": 0, "angle_from_the_leaving_atom": 91}, {"atoms": "Si2–O12", "group": "OH", "length_ang": 1.685, "bond_order": 0.67, "charge": -0.87, "hydrogen_bonds_accepted": 2, "angle_from_the_leaving_atom": 118}]}, {"point": "saddle 4", "what": "Between the two ends of its descents, H20 moves from O12 to N6.", "unstable_mode_per_cm": "781i", "that_mode_mostly_changes": ["O12–H20", "N6–H20"], "free_energy_at_25_C_kJ_per_mol": {"ωB97M-V": 49.1, "PBE0-D3(BJ)": 39.8, "r²SCAN-D4": 32.0, "LC-ωPBE-D3(BJ)": 41.1, "ωB97M-V in C-PCM": 60.3}, "energy_without_thermal_terms_by_ωB97M-V_kJ_per_mol": -27.8, "centre": "Si2", "centre's_charge": 1.77, "centre's_neighbours": [{"atoms": "Si2–N6", "group": "NH₂(Si), which leaves", "length_ang": 1.912, "bond_order": 0.51, "charge": -1.03, "hydrogen_bonds_accepted": 0}, {"atoms": "Si2–N1", "group": "NH₃", "length_ang": 2.01, "bond_order": 0.41, "charge": -0.76, "hydrogen_bonds_accepted": 0, "angle_from_the_leaving_atom": 179}, {"atoms": "Si2–N3", "group": "NH₂", "length_ang": 1.712, "bond_order": 0.84, "charge": -1.03, "hydrogen_bonds_accepted": 0, "angle_from_the_leaving_atom": 93}, {"atoms": "Si2–O4", "group": "O(Si)", "length_ang": 1.665, "bond_order": 0.64, "charge": -1.02, "hydrogen_bonds_accepted": 0, "angle_from_the_leaving_atom": 90}, {"atoms": "Si2–O10", "group": "OH", "length_ang": 1.672, "bond_order": 0.71, "charge": -0.92, "hydrogen_bonds_accepted": 1, "angle_from_the_leaving_atom": 94}], "other_changing_bonds": [{"atoms": "N6–H20", "length_ang": 1.211, "bond_order": 0.51}, {"atoms": "O12–H20", "length_ang": 1.316, "bond_order": 0.34}]}, {"point": "intermediate 4", "what": "an adduct", "molecules": "Si₃H₁₄N₃O₂⁺ + OH⁻ + NH₃ + 2 H₂O", "free_energy_at_25_C_kJ_per_mol": {"ωB97M-V": 43.5, "PBE0-D3(BJ)": 37.8, "r²SCAN-D4": 29.9, "LC-ωPBE-D3(BJ)": 36.8, "ωB97M-V in C-PCM": 49.5}, "energy_without_thermal_terms_by_ωB97M-V_kJ_per_mol": -31.0, "centre": "Si2", "centre's_charge": 1.77, "centre's_neighbours": [{"atoms": "Si2–N6", "group": "NH₂(Si), which leaves", "length_ang": 1.977, "bond_order": 0.43, "charge": -0.94, "hydrogen_bonds_accepted": 0}, {"atoms": "Si2–N1", "group": "NH₃", "length_ang": 1.963, "bond_order": 0.45, "charge": -0.76, "hydrogen_bonds_accepted": 0, "angle_from_the_leaving_atom": 179}, {"atoms": "Si2–N3", "group": "NH₂", "length_ang": 1.714, "bond_order": 0.83, "charge": -1.04, "hydrogen_bonds_accepted": 0, "angle_from_the_leaving_atom": 90}, {"atoms": "Si2–O4", "group": "O(Si)", "length_ang": 1.666, "bond_order": 0.64, "charge": -1.03, "hydrogen_bonds_accepted": 0, "angle_from_the_leaving_atom": 90}, {"atoms": "Si2–O10", "group": "OH", "length_ang": 1.645, "bond_order": 0.77, "charge": -0.95, "hydrogen_bonds_accepted": 0, "angle_from_the_leaving_atom": 88}]}, {"point": "saddle 5", "what": "Between the two ends of its descents, H34 moves from O10 to O12.", "unstable_mode_per_cm": "571i", "that_mode_mostly_changes": ["O12–H34", "O10–H34"], "free_energy_at_25_C_kJ_per_mol": {"ωB97M-V": 40.4, "PBE0-D3(BJ)": 32.7, "r²SCAN-D4": 23.6, "LC-ωPBE-D3(BJ)": 32.4, "ωB97M-V in C-PCM": 51.2}, "energy_without_thermal_terms_by_ωB97M-V_kJ_per_mol": -29.7, "note": "By ωB97M-V, with the thermal terms, it lies under a neighbouring minimum, and so is no barrier from that side.", "centre": "Si2", "centre's_charge": 1.76, "centre's_neighbours": [{"atoms": "Si2–N6", "group": "NH₂(Si), which leaves", "length_ang": 1.979, "bond_order": 0.44, "charge": -0.96, "hydrogen_bonds_accepted": 0}, {"atoms": "Si2–N1", "group": "NH₃", "length_ang": 2.0, "bond_order": 0.41, "charge": -0.75, "hydrogen_bonds_accepted": 0, "angle_from_the_leaving_atom": 178}, {"atoms": "Si2–N3", "group": "NH₂", "length_ang": 1.712, "bond_order": 0.84, "charge": -1.03, "hydrogen_bonds_accepted": 0, "angle_from_the_leaving_atom": 90}, {"atoms": "Si2–O4", "group": "O(Si)", "length_ang": 1.675, "bond_order": 0.63, "charge": -1.02, "hydrogen_bonds_accepted": 0, "angle_from_the_leaving_atom": 90}, {"atoms": "Si2–O10", "group": "OH", "length_ang": 1.635, "bond_order": 0.8, "charge": -0.98, "hydrogen_bonds_accepted": 1, "angle_from_the_leaving_atom": 93}], "other_changing_bonds": [{"atoms": "O10–H34", "length_ang": 1.146, "bond_order": 0.49}, {"atoms": "O12–H34", "length_ang": 1.288, "bond_order": 0.37}]}, {"point": "intermediate 5", "what": "an adduct", "molecules": "Si₃H₁₃N₃O₂ + NH₃ + 3 H₂O", "free_energy_at_25_C_kJ_per_mol": {"ωB97M-V": 21.2, "PBE0-D3(BJ)": 17.4, "r²SCAN-D4": 11.6, "LC-ωPBE-D3(BJ)": 13.6, "ωB97M-V in C-PCM": 36.5}, "energy_without_thermal_terms_by_ωB97M-V_kJ_per_mol": -46.3, "centre": "Si2", "centre's_charge": 1.74, "centre's_neighbours": [{"atoms": "Si2–N6", "group": "NH₂(Si), which leaves", "length_ang": 2.011, "bond_order": 0.41, "charge": -0.95, "hydrogen_bonds_accepted": 0}, {"atoms": "Si2–N1", "group": "NH₃", "length_ang": 2.015, "bond_order": 0.4, "charge": -0.76, "hydrogen_bonds_accepted": 0, "angle_from_the_leaving_atom": 174}, {"atoms": "Si2–N3", "group": "NH₂", "length_ang": 1.716, "bond_order": 0.83, "charge": -1.03, "hydrogen_bonds_accepted": 0, "angle_from_the_leaving_atom": 89}, {"atoms": "Si2–O4", "group": "O(Si)", "length_ang": 1.683, "bond_order": 0.62, "charge": -1.02, "hydrogen_bonds_accepted": 0, "angle_from_the_leaving_atom": 89}, {"atoms": "Si2–O10", "group": "O", "length_ang": 1.611, "bond_order": 0.87, "charge": -1.04, "hydrogen_bonds_accepted": 3, "angle_from_the_leaving_atom": 93}]}, {"point": "saddle 6", "what": "Between the two ends of its descents, Si2–N6 breaks.", "unstable_mode_per_cm": "132i", "that_mode_mostly_changes": ["Si2–N6"], "free_energy_at_25_C_kJ_per_mol": {"ωB97M-V": 26.7, "PBE0-D3(BJ)": 25.5, "r²SCAN-D4": 18.6, "LC-ωPBE-D3(BJ)": 23.8, "ωB97M-V in C-PCM": 37.4}, "energy_without_thermal_terms_by_ωB97M-V_kJ_per_mol": -39.7, "centre": "Si2", "centre's_charge": 1.77, "centre's_neighbours": [{"atoms": "Si2–N6", "group": "NH₂(Si), which leaves", "length_ang": 2.428, "bond_order": 0.2, "charge": -0.97, "hydrogen_bonds_accepted": 0}, {"atoms": "Si2–N1", "group": "NH₃", "length_ang": 1.9, "bond_order": 0.49, "charge": -0.78, "hydrogen_bonds_accepted": 0, "angle_from_the_leaving_atom": 175}, {"atoms": "Si2–N3", "group": "NH₂", "length_ang": 1.706, "bond_order": 0.84, "charge": -1.03, "hydrogen_bonds_accepted": 0, "angle_from_the_leaving_atom": 83}, {"atoms": "Si2–O4", "group": "O(Si)", "length_ang": 1.66, "bond_order": 0.66, "charge": -1.01, "hydrogen_bonds_accepted": 0, "angle_from_the_leaving_atom": 83}, {"atoms": "Si2–O10", "group": "O", "length_ang": 1.596, "bond_order": 0.91, "charge": -1.03, "hydrogen_bonds_accepted": 3, "angle_from_the_leaving_atom": 86}]}, {"point": "the products' complex", "molecules": "Si₂H₁₀N₂O₃ + SiH₅N + NH₃ + 2 H₂O", "free_energy_at_25_C_kJ_per_mol": {"ωB97M-V": -31.0, "PBE0-D3(BJ)": -31.3, "r²SCAN-D4": -44.1, "LC-ωPBE-D3(BJ)": -35.1, "ωB97M-V in C-PCM": -17.7}, "energy_without_thermal_terms_by_ωB97M-V_kJ_per_mol": -103.8, "centre": "Si2", "centre's_charge": 1.8, "centre's_neighbours": [{"atoms": "Si2–N6", "group": "NH₂(Si), which leaves", "length_ang": 3.717, "bond_order": 0, "charge": -1.05, "hydrogen_bonds_accepted": 0}, {"atoms": "Si2–N1", "group": "NH₃", "length_ang": 2.026, "bond_order": 0.39, "charge": -0.75, "hydrogen_bonds_accepted": 0}, {"atoms": "Si2–N3", "group": "NH₃", "length_ang": 1.988, "bond_order": 0.41, "charge": -0.76, "hydrogen_bonds_accepted": 0}, {"atoms": "Si2–O4", "group": "O(Si)", "length_ang": 1.67, "bond_order": 0.63, "charge": -1.02, "hydrogen_bonds_accepted": 0}, {"atoms": "Si2–O11", "group": "OH", "length_ang": 1.654, "bond_order": 0.75, "charge": -0.95, "hydrogen_bonds_accepted": 0}, {"atoms": "Si2–O12", "group": "O", "length_ang": 1.598, "bond_order": 0.91, "charge": -1.07, "hydrogen_bonds_accepted": 3}], "imaginary_modes_counted_as_real_per_cm": ["60i"]}], "other_minima": [{"point": "intermediate 6", "what": "an adduct", "molecules": "Si₃H₁₂N₃O₂⁻ + NH₄⁺ + 3 H₂O", "free_energy_at_25_C_kJ_per_mol": {"ωB97M-V": 19.6, "PBE0-D3(BJ)": 12.3, "r²SCAN-D4": 4.0, "LC-ωPBE-D3(BJ)": 13.5, "ωB97M-V in C-PCM": 33.5}, "energy_without_thermal_terms_by_ωB97M-V_kJ_per_mol": -59.3, "centre": "Si2", "centre's_charge": 1.74, "centre's_neighbours": [{"atoms": "Si2–N6", "group": "NH(Si), which leaves", "length_ang": 1.747, "bond_order": 0.73, "charge": -1.18, "hydrogen_bonds_accepted": 0}, {"atoms": "Si2–N1", "group": "NH₃", "length_ang": 2.154, "bond_order": 0.32, "charge": -0.77, "hydrogen_bonds_accepted": 0, "angle_from_the_leaving_atom": 86}, {"atoms": "Si2–N3", "group": "NH₂", "length_ang": 1.769, "bond_order": 0.71, "charge": -0.99, "hydrogen_bonds_accepted": 1, "angle_from_the_leaving_atom": 121}, {"atoms": "Si2–O4", "group": "O(Si)", "length_ang": 1.759, "bond_order": 0.53, "charge": -1.02, "hydrogen_bonds_accepted": 0, "angle_from_the_leaving_atom": 91}, {"atoms": "Si2–O12", "group": "O", "length_ang": 1.629, "bond_order": 0.82, "charge": -1.02, "hydrogen_bonds_accepted": 3, "angle_from_the_leaving_atom": 119}]}], "net_reaction": {"about": "That bond's reaction with the neutral reagent, between separate molecules in the continuum with no explicit water, each at 1 mol/L but for water, which is pure. Against eight measured equilibria, ωB97M-V's net reactions are 28 kJ/mol (109%) too favourable for the four in which HF replaces a borate's OH, and 6 (47%) off on average for the rest.", "smiles": "N[Si](N)(N[SiH3])O[SiH3] + O >> N[SiH3] + N[Si](N)(O)O[SiH3]", "free_energy_at_25_C_kJ_per_mol": {"ωB97M-V": -36.8, "PBE0-D3(BJ)": -33.4, "r²SCAN-D4": -39.3, "LC-ωPBE-D3(BJ)": -31.8, "CCSD(T)": -35.8, "ωB97M-V in C-PCM": -39.9}, "energy_without_thermal_terms_by_ωB97M-V_kJ_per_mol": -23.6}, "other_saddles_or_held_points": {"about": "These are the structures' own B3LYP-D4 energies, with no thermal terms, above the reactants' complex. None is on the paths above.", "list": [{"between": ["intermediate 6", "intermediate 3"], "is_a_saddle": true, "energy_kJ_per_mol": 1.0, "changing_bonds_ang": ["N–H 1.26", "O–H 1.23"]}, {"between": ["intermediate 5", "intermediate 3"], "is_a_saddle": true, "energy_kJ_per_mol": 38.2, "changing_bonds_ang": ["N–H 1.19", "O–H 1.35"]}, {"between": ["intermediate 6", "intermediate 5"], "is_a_saddle": true, "energy_kJ_per_mol": 45.4, "changing_bonds_ang": ["N–H 1.38", "N–H 1.24"]}, {"between": ["intermediate 5", "a side reaction's product"], "is_a_saddle": true, "energy_kJ_per_mol": 45.7, "changing_bonds_ang": ["N–Si 2.10", "N–H 1.34", "N–H 1.27"]}]}, "starts_in_the_search": 10142, "series": ["Si–NHSiH₃, with NH₂ or OSiH₃ on the centre, in which what changes is the number of OSiH₃ groups on the centre", "Si(OSiH₃)(NH₂)₂–NHSiH₃ with each etchant"], "structures_ang": {"the separate cluster": ["N -0.035 -0.396 -2.389", "Si -0.227 -0.539 -0.695", "N -1.629 -1.474 -0.460", "N 1.040 -1.217 0.255", "Si 2.023 -0.392 1.412", "O -0.251 1.017 -0.133", "Si -1.161 2.187 0.565", "H -0.049 -1.234 -2.967", "H 0.623 0.284 -2.763", "H -2.465 -1.341 -1.025", "H -1.845 -1.887 0.443", "H 1.264 -2.199 0.098", "H 1.221 0.198 2.516", "H 2.969 -1.380 1.990", "H 2.813 0.718 0.814", "H -0.248 3.176 1.188", "H -2.047 1.609 1.606", "H -1.997 2.869 -0.455"], "the reactants' complex": ["N -0.796 1.575 0.639", "Si -0.037 0.189 1.331", "N 1.507 0.740 1.867", "O -0.945 -0.479 2.536", "Si -1.109 -0.817 4.133", "N 0.101 -1.091 0.209", "Si -0.402 -2.731 0.447", "O 2.090 -0.719 -2.128", "N -2.067 -0.355 -2.304", "O 2.905 1.464 -0.542", "O 0.610 2.649 -1.616", "O 0.112 0.671 -3.526", "H -1.740 1.430 0.277", "H -0.804 2.418 1.216", "H 2.094 0.057 2.346", "H 1.535 1.617 2.391", "H -1.985 0.194 4.774", "H 0.216 -0.807 4.801", "H -1.724 -2.158 4.270", "H 0.727 -0.944 -0.594", "H 0.043 -3.508 -0.737", "H -1.879 -2.843 0.563", "H 0.182 -3.347 1.667", "H 1.440 -0.265 -2.708", "H 2.472 0.006 -1.584", "H -1.692 -0.576 -1.378", "H -2.464 -1.218 -2.681", "H -2.845 0.294 -2.166", "H 2.498 1.200 0.321", "H 2.191 1.995 -0.967", "H 0.436 2.031 -2.362", "H 0.094 2.269 -0.860", "H -0.752 0.284 -3.158", "H -0.014 0.777 -4.480"], "saddle 1": ["N -1.386 1.336 0.735", "Si 0.072 0.382 0.750", "N 1.592 1.143 1.145", "O -0.159 -0.529 2.141", "Si -0.907 -0.810 3.558", "N 0.141 -0.938 -0.356", "Si -0.065 -2.595 0.068", "O 2.754 0.641 -2.403", "N -1.649 1.000 -2.892", "O 3.631 -0.343 0.005", "O -3.439 -0.182 -0.430", "O 0.429 1.652 -1.241", "H -1.371 2.191 0.183", "H -1.768 1.554 1.656", "H 1.766 1.219 2.148", "H 1.776 2.046 0.710", "H -2.211 -0.099 3.618", "H -0.063 -0.344 4.690", "H -1.145 -2.267 3.710", "H 0.312 -0.748 -1.339", "H -1.391 -2.884 0.678", "H 0.967 -3.105 1.010", "H 0.038 -3.384 -1.189", "H 3.157 0.251 -1.587", "H 3.401 1.288 -2.722", "H -2.354 0.576 -2.279", "H -1.399 0.296 -3.590", "H -2.108 1.762 -3.396", "H 3.405 -1.282 0.087", "H 2.893 0.144 0.481", "H -2.696 0.333 -0.005", "H -3.164 -1.108 -0.362", "H -0.315 1.444 -1.892", "H 1.255 1.362 -1.692"], "intermediate 1": ["N -1.515 1.261 0.651", "Si -0.003 0.375 0.569", "N 1.505 1.063 1.155", "O -0.297 -0.591 1.974", "Si -0.636 -0.660 3.554", "N 0.076 -1.048 -0.427", "Si -0.074 -2.656 0.165", "O 2.659 0.708 -2.279", "N -1.561 1.179 -2.895", "O 3.573 -0.400 0.049", "O -3.480 -0.201 -0.714", "O 0.340 1.460 -1.081", "H -1.551 2.178 0.210", "H -1.944 1.324 1.573", "H 1.635 1.041 2.166", "H 1.756 1.989 0.814", "H -1.893 0.073 3.875", "H 0.456 -0.061 4.373", "H -0.803 -2.078 3.964", "H 0.256 -0.952 -1.423", "H -1.397 -2.974 0.767", "H 0.968 -3.056 1.148", "H 0.084 -3.556 -1.015", "H 3.098 0.271 -1.505", "H 3.247 1.437 -2.528", "H -2.346 0.710 -2.432", "H -1.281 0.592 -3.685", "H -1.918 2.054 -3.288", "H 3.343 -1.340 0.092", "H 2.818 0.075 0.516", "H -2.763 0.291 -0.221", "H -3.152 -1.110 -0.775", "H -0.395 1.366 -1.809", "H 1.195 1.236 -1.536"], "saddle 2": ["N -1.535 1.246 0.653", "Si 0.004 0.399 0.506", "N 1.511 1.063 1.145", "O -0.282 -0.591 1.933", "Si -0.623 -0.644 3.510", "N 0.078 -1.064 -0.446", "Si -0.098 -2.649 0.193", "O 2.671 0.723 -2.304", "N -1.500 1.176 -2.797", "O 3.569 -0.393 0.035", "O -3.427 -0.187 -0.808", "O 0.292 1.427 -1.059", "H -1.593 2.175 0.239", "H -1.953 1.274 1.580", "H 1.630 1.018 2.156", "H 1.770 1.995 0.825", "H -1.887 0.082 3.827", "H 0.458 -0.029 4.333", "H -0.783 -2.057 3.943", "H 0.252 -0.996 -1.445", "H -1.425 -2.942 0.799", "H 0.940 -3.055 1.179", "H 0.043 -3.584 -0.965", "H 3.100 0.287 -1.526", "H 3.248 1.469 -2.527", "H -2.289 0.681 -2.362", "H -1.180 0.625 -3.598", "H -1.841 2.072 -3.153", "H 3.332 -1.332 0.070", "H 2.812 0.084 0.502", "H -2.745 0.293 -0.251", "H -3.153 -1.116 -0.780", "H -0.545 1.321 -1.896", "H 1.147 1.227 -1.511"], "intermediate 2": ["N 0.335 -1.245 0.170", "Si -0.314 0.367 -0.182", "N -1.936 0.518 -0.876", "O 0.425 0.343 -1.807", "Si 0.334 -0.330 -3.271", "N 0.689 1.758 0.172", "Si 1.773 2.487 -0.944", "O -2.767 -1.750 1.799", "N 2.645 -0.638 1.603", "O -1.012 0.362 1.510", "O -2.896 -2.074 -1.043", "O 0.812 0.431 3.487", "H 0.543 -1.832 -0.635", "H -0.170 -1.800 0.858", "H -2.666 0.903 -0.278", "H -1.998 0.961 -1.792", "H 1.478 0.124 -4.106", "H 0.381 -1.821 -3.205", "H -0.923 0.037 -3.987", "H 0.636 2.173 1.099", "H 1.148 3.057 -2.168", "H 2.908 1.628 -1.380", "H 2.392 3.644 -0.226", "H 3.203 -1.449 1.884", "H 0.528 -0.177 4.185", "H 1.832 -0.932 0.956", "H 3.250 0.045 1.137", "H -2.149 -0.979 1.750", "H -1.526 1.160 1.700", "H -2.906 -1.982 0.857", "H -3.784 -2.032 -1.427", "H -2.558 -1.126 -1.062", "H 2.193 -0.206 2.437", "H 0.103 0.376 2.785"], "saddle 3": ["N 0.281 -1.179 0.220", "Si -0.364 0.471 -0.170", "N -1.976 0.577 -0.869", "O 0.389 0.381 -1.776", "Si 0.275 -0.280 -3.246", "N 0.673 1.829 0.176", "Si 1.809 2.506 -0.925", "O -2.827 -1.624 1.856", "N 2.554 -0.826 1.436", "O -1.048 0.470 1.511", "O -2.953 -2.035 -0.985", "O 0.795 0.430 3.514", "H 0.429 -1.775 -0.596", "H -0.282 -1.707 0.889", "H -2.724 0.939 -0.279", "H -2.057 0.986 -1.798", "H 1.466 0.091 -4.055", "H 0.211 -1.769 -3.176", "H -0.939 0.181 -3.978", "H 0.628 2.246 1.103", "H 1.224 3.072 -2.169", "H 2.917 1.596 -1.323", "H 2.450 3.650 -0.209", "H 3.056 -1.688 1.661", "H 0.465 -0.169 4.199", "H 1.470 -1.033 0.800", "H 3.187 -0.207 0.924", "H -2.212 -0.854 1.797", "H -1.531 1.282 1.720", "H -2.939 -1.892 0.920", "H -2.225 -2.610 -1.264", "H -2.573 -1.108 -1.022", "H 2.271 -0.365 2.312", "H 0.101 0.413 2.801"], "intermediate 3": ["N -0.260 -1.836 1.723", "Si 0.598 -0.461 0.451", "N 1.166 -1.835 -0.476", "O 1.297 0.721 -0.602", "Si 1.786 1.044 -2.113", "N 1.438 0.200 1.821", "Si 2.531 1.531 1.728", "O -2.385 0.873 2.409", "N -1.617 2.116 -1.383", "O -0.823 -2.427 -2.446", "O -2.917 -1.712 -0.637", "O -0.998 0.018 0.196", "H -0.900 -2.461 1.225", "H 0.420 -2.431 2.204", "H -3.650 -1.176 -0.972", "H 1.232 -2.749 -0.032", "H 0.686 0.890 -3.103", "H 2.280 2.444 -2.177", "H 2.894 0.139 -2.529", "H -1.644 -2.232 -1.949", "H 3.714 1.294 0.859", "H 3.047 1.746 3.111", "H 1.909 2.810 1.297", "H -0.818 -1.376 2.447", "H -1.750 1.394 2.922", "H -2.586 2.395 -1.214", "H -1.540 1.911 -2.382", "H -1.040 2.943 -1.209", "H -0.109 -2.212 -1.791", "H 2.009 -1.689 -1.029", "H -2.258 -1.058 -0.289", "H 1.313 -0.204 2.746", "H -1.148 0.810 -0.422", "H -1.875 0.577 1.616"], "saddle 4": ["N 0.395 2.462 1.738", "Si 1.171 1.014 0.580", "N 2.651 1.239 1.410", "O 0.011 -0.048 1.126", "Si -1.130 -0.566 2.170", "N 1.900 -0.348 -0.547", "Si 1.792 -2.025 0.001", "O -2.179 2.124 -0.861", "N -2.639 -2.416 -0.894", "O 0.658 1.954 -0.705", "O -2.092 -0.146 -2.434", "O 0.581 0.128 -2.634", "H 0.870 3.357 1.584", "H 0.455 2.271 2.743", "H 3.486 0.696 1.214", "H 2.801 1.903 2.163", "H -0.995 0.129 3.477", "H -2.482 -0.298 1.622", "H -0.970 -2.025 2.376", "H 1.309 -0.227 -1.597", "H 2.078 -2.153 1.449", "H 0.448 -2.557 -0.303", "H 2.802 -2.812 -0.751", "H -3.101 -3.155 -1.429", "H -1.211 2.212 -0.740", "H -1.786 -2.827 -0.506", "H -2.262 -0.963 -1.885", "H -3.250 -2.205 -0.102", "H -0.593 2.629 1.527", "H 2.865 -0.117 -0.804", "H -2.249 1.305 -1.410", "H -1.106 -0.106 -2.566", "H 1.118 0.106 -3.438", "H 0.652 1.463 -1.573"], "intermediate 4": ["N 2.007 -0.429 0.003", "Si 0.216 0.346 -0.207", "N 0.912 1.912 -0.249", "O -0.238 -0.330 1.246", "Si -0.327 -0.199 2.867", "N -1.580 1.154 -0.389", "Si -2.930 0.015 -0.683", "O 1.451 -2.425 -2.368", "N -2.150 2.738 1.970", "O -0.129 -0.589 -1.515", "O 3.335 -0.668 -2.711", "O 1.641 -3.426 0.018", "H 2.522 -0.017 0.786", "H 1.942 -1.442 0.189", "H 0.382 2.772 -0.351", "H 1.911 2.089 -0.203", "H -1.746 -0.215 3.302", "H 0.373 -1.349 3.494", "H 0.307 1.059 3.338", "H -1.552 1.829 -1.162", "H -3.055 -0.211 -2.136", "H -4.167 0.658 -0.175", "H -2.699 -1.242 0.050", "H 1.086 -2.929 -3.109", "H 2.996 0.019 -3.302", "H -1.308 3.084 2.438", "H -2.704 2.259 2.683", "H -2.687 3.562 1.692", "H 2.593 -0.328 -0.840", "H -1.778 1.731 0.474", "H 0.499 -1.325 -1.859", "H 2.608 -1.378 -2.683", "H 0.743 -3.587 0.342", "H 1.526 -3.137 -0.951"], "saddle 5": ["N -0.354 2.453 1.416", "Si 0.373 0.775 0.608", "N 1.928 1.248 1.147", "O -0.591 -0.111 1.652", "Si -2.104 -0.686 1.891", "N 1.128 -0.903 -0.122", "Si 1.312 -2.288 0.982", "O -2.978 1.859 -0.934", "N 3.672 -0.368 -1.437", "O -0.321 1.176 -0.817", "O -3.406 -0.665 -2.156", "O -0.779 -0.717 -2.269", "H 0.043 3.293 0.985", "H -0.183 2.525 2.424", "H 2.119 2.102 1.661", "H 2.779 0.731 0.950", "H -2.072 -1.599 3.059", "H -3.047 0.426 2.170", "H -2.586 -1.433 0.702", "H 0.497 -1.155 -0.911", "H 1.863 -1.822 2.270", "H -0.002 -2.939 1.162", "H 2.254 -3.251 0.363", "H -3.283 1.019 -1.341", "H -2.003 1.713 -0.857", "H 3.664 0.543 -1.903", "H 4.483 -0.368 -0.813", "H 3.863 -1.064 -2.162", "H -1.367 2.518 1.286", "H 2.048 -0.695 -0.596", "H -3.639 -1.302 -1.464", "H -2.400 -0.731 -2.239", "H -0.397 -0.606 -3.151", "H -0.515 0.323 -1.557"], "intermediate 5": ["N 0.571 2.325 1.337", "Si 0.453 0.525 0.439", "N 1.958 0.871 -0.310", "O 0.480 -0.179 1.967", "Si -0.606 -0.646 3.101", "N 0.508 -1.315 -0.371", "Si 1.547 -2.544 0.396", "O -2.625 -1.182 -0.545", "N 1.039 -1.049 -3.224", "O -1.010 0.845 -0.154", "O -2.782 2.317 1.124", "O -1.147 1.743 -2.643", "H 1.392 2.432 1.940", "H -0.251 2.491 1.924", "H 2.392 0.279 -1.010", "H 2.436 1.763 -0.232", "H 0.137 -1.230 4.242", "H -1.397 0.519 3.578", "H -1.544 -1.660 2.559", "H -0.470 -1.638 -0.356", "H 2.825 -1.925 0.799", "H 0.834 -3.106 1.562", "H 1.809 -3.623 -0.587", "H -2.772 -1.236 -1.500", "H -2.039 -0.371 -0.418", "H 1.698 -1.726 -3.614", "H 0.160 -1.168 -3.733", "H 1.393 -0.121 -3.468", "H 0.592 3.092 0.659", "H 0.725 -1.221 -1.399", "H -2.889 1.890 1.986", "H -2.098 1.754 0.646", "H -1.068 1.402 -1.702", "H -0.247 1.695 -2.995"], "saddle 6": ["N 0.952 1.772 0.927", "Si 0.604 0.038 0.231", "N 1.999 0.038 -0.750", "O 0.737 -0.747 1.688", "Si -0.238 -1.187 2.931", "N 0.366 -2.213 -0.646", "Si 1.358 -3.449 0.109", "O -1.163 1.086 -2.798", "N 0.529 3.512 -1.323", "O -0.889 0.282 -0.278", "O -2.369 2.276 0.642", "O -2.724 -1.597 -0.306", "H 0.855 2.492 0.158", "H 1.882 1.874 1.347", "H 2.226 -0.673 -1.435", "H 2.548 0.882 -0.887", "H 0.594 -1.878 3.944", "H -0.863 0.013 3.545", "H -1.313 -2.100 2.472", "H -0.639 -2.357 -0.506", "H 2.751 -2.959 0.209", "H 0.807 -3.725 1.453", "H 1.367 -4.718 -0.667", "H -0.445 0.671 -3.297", "H -1.038 0.763 -1.858", "H 1.348 3.825 -1.848", "H -0.012 2.905 -1.946", "H -0.041 4.343 -1.149", "H 0.275 2.026 1.652", "H 0.500 -2.127 -1.657", "H -3.017 1.870 1.234", "H -1.811 1.511 0.312", "H -3.099 -1.586 -1.198", "H -2.041 -0.859 -0.304"], "the products' complex": ["N 0.032 0.018 1.552", "Si 0.594 0.685 -0.276", "N 1.286 1.245 -2.053", "O 0.962 -0.895 -0.675", "Si 2.082 -2.073 -0.544", "N -2.570 -1.258 -0.444", "Si -1.847 -2.753 -0.882", "O -1.925 1.237 -2.991", "N 2.231 1.860 3.079", "O -2.621 2.038 1.178", "O 1.808 1.587 0.391", "O -0.882 1.213 -0.589", "H 0.772 -0.439 2.093", "H -0.721 -0.667 1.445", "H 0.756 0.807 -2.811", "H 1.202 2.257 -2.184", "H 3.427 -1.559 -0.915", "H 1.723 -3.184 -1.455", "H 2.146 -2.587 0.849", "H -2.030 -0.386 -0.501", "H -1.204 -2.611 -2.211", "H -0.817 -3.288 0.056", "H -2.920 -3.780 -0.958", "H -0.345 0.769 2.136", "H -1.518 1.226 -2.067", "H 2.495 0.991 3.551", "H 1.427 2.234 3.589", "H 3.001 2.517 3.230", "H -3.128 1.254 1.431", "H 2.272 1.008 -2.198", "H 1.922 1.654 1.388", "H -3.238 -1.229 0.325", "H -1.946 1.702 0.506", "H -2.424 0.409 -3.045"], "intermediate 6": ["N 0.025 -2.233 1.327", "Si 0.681 -0.407 0.391", "N 1.405 -1.481 -0.814", "O 1.413 1.012 -0.348", "Si 0.850 2.298 -1.160", "N 1.487 -0.066 1.902", "Si 2.462 1.323 2.183", "O -1.768 1.895 1.829", "N -2.073 -0.023 -2.096", "O -0.096 -1.778 -3.122", "O -3.005 -1.317 1.108", "O -0.890 -0.010 0.217", "H -0.546 -2.785 0.683", "H 0.778 -2.844 1.655", "H -2.180 -0.833 0.794", "H 1.598 -2.446 -0.550", "H -0.107 3.119 -0.369", "H 1.998 3.173 -1.521", "H 0.165 1.910 -2.425", "H 0.451 -1.663 -2.284", "H 3.709 1.384 1.375", "H 2.887 1.260 3.613", "H 1.762 2.625 2.009", "H -0.569 -2.031 2.133", "H -1.301 2.707 1.586", "H -3.006 -0.436 -2.016", "H -1.466 -0.634 -2.680", "H -2.153 0.902 -2.528", "H 0.475 -1.464 -3.839", "H 2.250 -1.095 -1.235", "H -3.609 -0.614 1.387", "H 1.365 -0.684 2.700", "H -1.589 0.039 -1.109", "H -1.402 1.198 1.204"]}, "run_times": ["search by a learned potential (OrbMol-v2) plus a model of solvation (34 atoms): 1,365 s on 32 vCPUs (AMD EPYC).", "convergence of saddles, with the descents to their ends, by B3LYP-D4 in C-PCM water, in PySCF, 10 runs (34 atoms): 690 to 2,123 s each on 16 vCPUs (AMD EPYC, Intel Xeon).", "relaxation of the lowest candidates by B3LYP-D4 in C-PCM water, in PySCF, 9 runs (34 atoms): 100 to 824 s each on 16 vCPUs (AMD EPYC, Intel Xeon).", "vibrations by B3LYP-D4 in C-PCM water, in PySCF, 14 runs (34 atoms): 822 to 1,745 s each on 32 vCPUs (AMD EPYC, Intel Xeon).", "def2-TZVPD single points in PySCF, in four functionals in SMD water, and in ωB97M-V also in C-PCM and a vacuum, 18 runs (34 atoms): 548 to 1,267 s each on 8 vCPUs (AMD EPYC, Intel Xeon).", "search by a learned potential (OrbMol-v2) plus a model of solvation, 3 runs (14 to 18 atoms): 141 to 433 s each on 16 vCPUs (AMD EPYC).", "relaxation of the lowest candidates by B3LYP-D4 in C-PCM water, in PySCF (18 atoms): 219 s on 8 vCPUs (AMD EPYC).", "vibrations by B3LYP-D4 in C-PCM water, in PySCF, 2 runs (14 to 18 atoms): 98 to 297 s each on 16 vCPUs (AMD EPYC, Intel Xeon).", "relaxation of the lowest candidates by B3LYP-D4 in C-PCM water, in PySCF, 4 runs (3 to 16 atoms): 17 to 174 s each on 4 vCPUs (AMD EPYC).", "vibrations by B3LYP-D4 in C-PCM water, in PySCF, 3 runs (3 to 16 atoms): 7 to 267 s each on 4 vCPUs (AMD EPYC).", "search by a learned potential (OrbMol-v2) plus a model of solvation, 2 runs (3 to 7 atoms): 10 to 22 s each on 4 vCPUs (AMD EPYC).", "def2-TZVPD single points in PySCF, in four functionals in SMD water, and in ωB97M-V also in C-PCM and a vacuum, 5 runs (3 to 18 atoms): 18 to 250 s each on 4 vCPUs (AMD EPYC)."]}